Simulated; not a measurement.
{"formula": "Sr2VF6", "space_group": "P2_1/c", "property": "band gap and magnetic moments under pressure", "method": {"name": "r²SCAN+U (U = 1 eV on V), from cells of slightly less and more volume with the shape and atoms relaxed, at 0 K", "program": "dft", "known_error": "In our tests of r²SCAN on nine mostly stiff crystals without moments, the gap's dE/d ln V was on average 1.0 eV from the measured one and its dE/dP 7 meV per GPa, though a soft crystal's error per GPa can be many times that, and those tests say nothing of a magnet's slopes."}, "notes": ["The remaining notes are on the crystal's structure and ground state.", "In our tests on five chlorides and bromides, the gap in r²SCAN with a U was up to 1.5 eV too narrow. We have tested no fluoride, whose gap may be several eV too narrow.", "r²SCAN+U can choose the wrong magnetic order, or give one to a crystal that really has none."], "caution": "The crystal's structure or ground state is in some doubt; see the notes after the results.", "structure": {"cell": {"a": 5.403, "b": 6.552, "c": 9.049, "beta": 122.24}, "sites": [["Sr", "4e", 0.2809, 0.1026, 0.7406], ["V", "2a", 0, 0, 0], ["F", "4e", 0.1264, 0.0501, 0.2533], ["F", "4e", 0.1995, 0.7137, 0.0645], ["F", "4e", 0.372, 0.1514, 0.0532]], "relaxed_in": "r²SCAN+U (U = 1 eV on V)", "starting_structure": "a calculated one from the Alexandria database"}, "values": {"gap_slope_with_pressure_meV_per_GPa": 155, "gap_slope_with_log_volume_eV": -5.16, "least_direct_gap_slope_with_log_volume_eV": -5.16, "log_moment_slope_with_log_volume": 0.0, "hydrostatic_bulk_modulus_GPa": 33.3}, "ground_state": {"method": "r²SCAN+U", "program": "dft", "energy_above_hull_meV_per_atom": 67, "band_gap_eV": 2.87, "magnetic_order": "ferromagnetic", "kind_of_order_is_decided_in_this_method": false}, "notes_on_the_results": {"notes": ["With 2% less and more volume (steps of 0.02 in ln V), and the shape and atoms relaxed, in the same magnetic order, the pressure changes by +0.67 and −0.67 GPa, which is a bulk modulus of 33.3 GPa. Each 1% of volume changes a by 0.89%, b by −0.09% and c by 0.47%, and the angles too.", "The r²SCAN+U gap changes by +106 meV when squeezed and by −101 meV when stretched, so dE/d ln V is −5.16 eV and dE/dP is 154.9 meV per GPa.", "The gap stays direct, so the least direct gap has nearly the same slope.", "The integral of the spin density's size, which is 0.34 μB per atom, changes by 0.00% when squeezed and by 0.00% when stretched, so d ln m/d ln V is 0.00. The net moment doesn't change.", "The remaining notes are on the crystal's structure and ground state.", "The magnetic order is undecided, since the lowest states are too close to rank with confidence.", "The gap depends on the order: in r²SCAN+U and on the same k-points, another state, with opposed spins and no net moment, has a gap that is 0.10 eV wider."]}, "run_times": {"this_property": ["r²SCAN+U relaxation in a fixed cell, 9 runs (18 atoms, 144 k-points, spin-polarised): from 22 s (1 step) to 42 s (4 steps) on 16 vCPUs (AMD EPYC), summing to 4.9 min.", "r²SCAN+U single point with band energies, 3 runs (18 atoms, 144 k-points, bands at 60 k-points, spin-polarised): 27 to 32 s each on 16 vCPUs (AMD EPYC), summing to 89 s.", "Together these used 1.7 vCPU-hours."]}}